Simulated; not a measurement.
{"formula": "Tl3MgCd2F9", "space_group": "P-3m1", "property": "spin–orbit splittings at the band edges", "method": {"name": "r²SCAN with spin–orbit coupling", "program": "dft", "known_error": "In our tests on 11 semiconductors with no atom heavier than tellurium, r²SCAN's split-off energies were typically 5% under the measured ones (in Carrier and Wei, arXiv:cond-mat/0403409), while its gaps are usually too narrow, and its spin splittings have had only one test against measurement (Sakano et al., arXiv:1205.3005)."}, "notes": ["The bands, and so the gap, were made self-consistent with spin–orbit coupling, with no atom moved.", "The crystal has an inversion, which with time reversal keeps every level twofold, so no band's spins are split.", "The remaining notes are on the crystal's structure and ground state.", "Without spin–orbit coupling, the gap in r²SCAN of a halide of Tl or Pb is typically about 10% too narrow.", "With spin–orbit coupling a gap in r²SCAN is usually too narrow, so it needn't be nearer the real one than the gap without."], "values": {"r²SCAN_gap_without_the_coupling_eV": 4.5, "r²SCAN_gap_with_the_coupling_eV": 4.33, "valence_top_at": "L", "conduction_bottom_at": "L", "valence_spin_splitting_meV": 0, "valence_spin_splitting_coefficient_α_eV_Å": 0, "conduction_spin_splitting_meV": 0, "conduction_spin_splitting_coefficient_α_eV_Å": 0}, "structure": {"cell": {"a": 6.057, "c": 7.425}, "sites": [["Tl", "1a", 0, 0, 0], ["Tl", "2d", "1/3", "2/3", 0.3269], ["Mg", "1b", 0, 0, 0.5], ["Cd", "2d", "1/3", "2/3", 0.8164], ["F", "3e", 0.5, 0, 0], ["F", "6i", 0.1558, 0.8442, 0.6542]], "relaxed_in": "r²SCAN", "starting_structure": "a calculated one from the Alexandria database"}, "ground_state": {"method": "r²SCAN", "program": "dft", "energy_above_hull_meV_per_atom": 0, "magnetic_order": "none"}, "notes_on_the_results": {"notes": ["Without the coupling, the valence edge at L has three levels within 281 meV. With it, the second pair of levels there lies 153 meV lower than the first, and the third 279 meV lower. The closest fit to one threefold level has a split-off energy of under 1 meV. That doesn't count as a value, since unrelated levels can fit so small an energy by chance.", "Without the coupling, the conduction edge isn't a threefold level that lies clear of the other bands, so it gets no split-off energy."]}, "run_times": {"this_property": ["r²SCAN+SOC single point with band energies (15 atoms, 36 k-points, with a search for the band edges over many further k-points): 8 s on 16 vCPUs (AMD EPYC)."]}}